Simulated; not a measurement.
{"material": "amorphous Sc₀.₆Ti₀.₄O₁.₇ on SiGe", "family": "amorphous insulators on silicon, germanium and other cubic channels", "design": {"channel": "SiGe", "host": "Sc", "guest": "Ti", "share": 0.4, "nitrogen": 0}, "what": "one periodic stack of amorphous Sc₀.₆Ti₀.₄O₁.₇ and SiGe(001), with two interfaces", "formula": "Sc28Ti19Ge44O96Si44", "method": "A stack is periodic, with two abrupt interfaces on SiGe(001), and has no native oxide, interlayer, hydrogen or fixed charge. The insulator has just enough extra anions to take the electrons of the faces' cut bonds. The channel is an unstrained, ordered cell of eight atoms, and not a random alloy. The insulator was melted and quenched between the faces by the learned potential PET-MAD, with every mass set to 25 u, under restraints that keep the channel whole, its back bonds free of anions, the anions apart and the film unpolarised. Then r²SCAN relaxed it for up to about eight steps at one k-point, with the channel's inner planes held, and lined up the two sides by the potentials at their atoms. The insulator's edges are medians over 6 cells of the glass alone, which PET-MAD quenched and r²SCAN relaxed. They are from PBE0 with 1/ε∞ of exact exchange, in one snapshot of PET-MAD's zero-point and 300 K vibrations. The channel's edges are HSE06's at r²SCAN's lattice, with the valence edge raised as spin–orbit coupling raises r²SCAN's. The code is our DFT code, but for the channel's lattice and spin–orbit shift and the glass's ε∞, which are VASP's.", "check_against_measurements": {"summary": "This method failed its check, against internal photoemission from one group on 12 channels and photoemission from seven groups on silicon. Between channels, a change in the insulator's conduction edge over the channel's valence edge was 0.68 eV off (root mean square), where 0.5 was allowed and predicting no change gives 0.70. A change of insulator was 0.69 eV off for electrons, against 0.64, and 0.87 for holes, against 0.92. Without silica, both were about twice as far off as predicting no change. Against internal photoemission, the conduction edges of insulators other than silica lay 0.5 eV too low on silicon, on average, and 0.5 eV too high on germanium. Barriers for holes were 0.7 eV too high on average, and Al₂O₃'s and HfO₂'s on silicon 0.9 to 2.3 eV too high. Nine of the alloy channels weren't compared, SiGe among them. The channel's gap, which the barrier for electrons subtracts, is unchecked, as are the density, the permittivity and the bonds.", "properties": {}}, "caveats": ["The potential feels no long-range field, and it sets where the ions near the interface end up, and so the interface's dipole. Melting eight pairs again in r²SCAN moved their mean barriers by up to 0.7 eV, and the standard errors leave that out.", "A stack has a gap if r²SCAN gives it over 0.3 eV at its one k-point. The others are averaged in, and the mean is unsound if they are the majority.", "By our own rule, a cell is partly crystallised if its cations' strongest Bragg peak is over half a perfect crystal's. Glassy ones have 0.15 to 0.4 of it, and some lie between.", "The hybrid's gaps of these glasses can miss those of real films by about 2 eV either way. Silica's is 9.9 eV against a measured 8.9 (Afanas'ev and Stesmans, 2000)."], "this_stack": {"electron_barrier_ev": 0.524, "hole_barrier_ev": 3.828, "r2scan_gap_at_one_k_point_ev": 0.002}, "mean_of_all_stacks": {"electron_barrier_ev": 1.162, "hole_barrier_ev": 3.19, "percent_with_a_gap": 60.0}, "partly_crystallised": false, "strongest_bragg_peak_of_the_cations": 0.208, "mean_atom_of_the_channel_faces": {"bonds_to_insulator_anions": 2.125, "bonds_to_insulator_cations": 0.125, "bonds_along_the_face": 0.0, "share_with_under_four_bonds": 0.0}, "largest_force_left_ev_angstrom": 0.099, "quench_ps": 14.1, "structure_from_learned_potential": {"lattice_angstrom": [[11.106, 0.0, 0.0], [0.0, 11.106, 0.0], [0.0, 0.0, 31.68]], "sites_fractional": [["Si", 0.9977, 0.9583, 0.4457], ["Ge", 0.2725, 0.2628, 0.433], ["Si", 0.0655, 0.4894, 0.4601], ["Ge", 0.2377, 0.729, 0.4419], ["Si", 0.515, 0.0262, 0.4437], ["Ge", 0.7352, 0.2224, 0.4383], ["Si", 0.4887, 0.4683, 0.4385], ["Ge", 0.7731, 0.767, 0.4402], ["Si", 0.1204, 0.384, 0.3971], ["Ge", 0.3889, 0.1195, 0.392], ["Si", 0.1215, 0.8644, 0.3952], ["Ge", 0.3865, 0.6198, 0.3975], ["Si", 0.6245, 0.3658, 0.3942], ["Ge", 0.8923, 0.1112, 0.4], ["Si", 0.6217, 0.8801, 0.3995], ["Ge", 0.885, 0.6184, 0.3974], ["Si", 0.0026, 0.2491, 0.3539], ["Ge", 0.2455, 0.9978, 0.3522], ["Si", 0.003, 0.7448, 0.3504], ["Ge", 0.2486, 0.5033, 0.352], ["Si", 0.5039, 0.25, 0.3489], ["Ge", 0.7494, 0.0012, 0.3532], ["Si", 0.5061, 0.7518, 0.3535], ["Ge", 0.7477, 0.5005, 0.3526], ["Si", 0.1223, 0.125, 0.3068], ["Ge", 0.3778, 0.375, 0.3068], ["Si", 0.1223, 0.625, 0.3068], ["Ge", 0.3778, 0.875, 0.3068], ["Si", 0.6223, 0.125, 0.3068], ["Ge", 0.8778, 0.375, 0.3068], ["Si", 0.6223, 0.625, 0.3068], ["Ge", 0.8778, 0.875, 0.3068], ["Si", 0.0027, 0.0, 0.2629], ["Ge", 0.2472, 0.25, 0.2629], ["Si", 0.0027, 0.5, 0.2629], ["Ge", 0.2472, 0.75, 0.2629], ["Si", 0.5027, 0.0, 0.2629], ["Ge", 0.7472, 0.25, 0.2629], ["Si", 0.5027, 0.5, 0.2629], ["Ge", 0.7472, 0.75, 0.2629], ["Si", 0.1223, 0.375, 0.2191], ["Ge", 0.3778, 0.125, 0.2191], ["Si", 0.1223, 0.875, 0.2191], ["Ge", 0.3778, 0.625, 0.2191], ["Si", 0.6223, 0.375, 0.2191], ["Ge", 0.8778, 0.125, 0.2191], ["Si", 0.6223, 0.875, 0.2191], ["Ge", 0.8778, 0.625, 0.2191], ["Si", 0.0027, 0.25, 0.1753], ["Ge", 0.2472, 0.0, 0.1753], ["Si", 0.0027, 0.75, 0.1753], ["Ge", 0.2472, 0.5, 0.1753], ["Si", 0.5027, 0.25, 0.1753], ["Ge", 0.7472, 0.0, 0.1753], ["Si", 0.5027, 0.75, 0.1753], ["Ge", 0.7472, 0.5, 0.1753], ["Si", 0.1223, 0.125, 0.1315], ["Ge", 0.3778, 0.375, 0.1315], ["Si", 0.1223, 0.625, 0.1315], ["Ge", 0.3778, 0.875, 0.1315], ["Si", 0.6223, 0.125, 0.1315], ["Ge", 0.8778, 0.375, 0.1315], ["Si", 0.6223, 0.625, 0.1315], ["Ge", 0.8778, 0.875, 0.1315], ["Si", 0.0069, 0.0003, 0.0863], ["Ge", 0.2506, 0.2436, 0.087], ["Si", 0.0075, 0.5002, 0.0892], ["Ge", 0.247, 0.7476, 0.086], ["Si", 0.5002, 0.0065, 0.0875], ["Ge", 0.7467, 0.2444, 0.0836], ["Si", 0.5063, 0.4989, 0.0848], ["Ge", 0.7475, 0.7472, 0.0876], ["Si", 0.1302, 0.3795, 0.0462], ["Ge", 0.3954, 0.1415, 0.0396], ["Si", 0.1291, 0.8799, 0.0409], ["Ge", 0.3825, 0.6283, 0.0418], ["Si", 0.6209, 0.3704, 0.037], ["Ge", 0.8886, 0.1232, 0.0399], ["Si", 0.6239, 0.8813, 0.0465], ["Ge", 0.8888, 0.6267, 0.0464], ["Si", 0.995, 0.2802, 0.0023], ["Ge", 0.2751, 0.992, 0.995], ["Si", 0.9911, 0.7648, 0.0014], ["Ge", 0.2726, 0.4798, 0.9981], ["Si", 0.509, 0.3041, 0.9753], ["Ge", 0.7743, 0.9679, 0.9991], ["Si", 0.4856, 0.7828, 0.0036], ["Ge", 0.7826, 0.4835, 0.0014], ["O", 0.3355, 0.1704, 0.6523], ["Ti", 0.5279, 0.7249, 0.7559], ["Ti", 0.9177, 0.9475, 0.6465], ["O", 0.7539, 0.2368, 0.5853], ["O", 0.1889, 0.6623, 0.7494], ["Ti", 0.5568, 0.338, 0.8004], ["Sc", 0.1287, 0.0381, 0.7961], ["Sc", 0.2557, 0.5606, 0.6915], ["O", 0.1616, 0.7316, 0.8227], ["O", 0.0209, 0.1688, 0.7747], ["O", 0.4355, 0.8574, 0.7497], ["O", 0.7698, 0.8648, 0.6462], ["O", 0.2195, 0.5266, 0.9492], ["O", 0.9994, 0.2522, 0.5516], ["O", 0.3788, 0.3667, 0.9817], ["Ti", 0.7033, 0.1027, 0.8158], ["O", 0.9004, 0.3252, 0.7178], ["Sc", 0.8165, 0.6356, 0.7715], ["Ti", 0.8145, 0.0144, 0.8966], ["O", 0.8391, 0.8456, 0.8877], ["O", 0.1733, 0.1857, 0.7114], ["O", 0.8345, 0.7854, 0.8077], ["Sc", 0.3726, 0.0477, 0.6022], ["O", 0.5909, 0.4536, 0.8372], ["Ti", 0.6457, 0.3559, 0.5969], ["Sc", 0.6461, 0.6057, 0.5287], ["O", 0.3867, 0.3841, 0.8063], ["O", 0.287, 0.952, 0.6506], ["O", 0.2122, 0.4919, 0.6341], ["Sc", 0.873, 0.69, 0.9225], ["O", 0.2395, 0.701, 0.5894], ["O", 0.2824, 0.7991, 0.4922], ["Sc", 0.4153, 0.0673, 0.8171], ["O", 0.4002, 0.69, 0.8011], ["O", 0.076, 0.2366, 0.6321], ["Ti", 0.704, 0.761, 0.8475], ["O", 0.6126, 0.682, 0.6556], ["O", 0.787, 0.2822, 0.4858], ["O", 0.4489, 0.6183, 0.722], ["O", 0.0969, 0.4006, 0.5007], ["O", 0.7608, 0.5489, 0.9501], ["Sc", 0.217, 0.3197, 0.6582], ["Sc", 0.6188, 0.7955, 0.6039], ["Ti", 0.8637, 0.5756, 0.5907], ["O", 0.6635, 0.8211, 0.7288], ["O", 0.5245, 0.2084, 0.8343], ["O", 0.9444, 0.1001, 0.9106], ["O", 0.2874, 0.7709, 0.9023], ["O", 0.5585, 0.7226, 0.9649], ["O", 0.6398, 0.6758, 0.7982], ["O", 0.213, 0.9346, 0.737], ["Sc", 0.1654, 0.6337, 0.9062], ["O", 0.5399, 0.4442, 0.5656], ["O", 0.1366, 0.6162, 0.4621], ["O", 0.7209, 0.26, 0.7944], ["O", 0.125, 0.3851, 0.7894], ["O", 0.8626, 0.6244, 0.6506], ["O", 0.2485, 0.1196, 0.5584], ["O", 0.4222, 0.0975, 0.7252], ["Sc", 0.5355, 0.1581, 0.903], ["O", 0.7286, 0.5668, 0.7186], ["Ti", 0.7519, 0.7216, 0.6827], ["O", 0.1659, 0.2524, 0.8769], ["O", 0.0446, 0.8858, 0.6167], ["Sc", 0.7428, 0.233, 0.7316], ["O", 0.5699, 0.3458, 0.9288], ["O", 0.9214, 0.5024, 0.4664], ["O", 0.0795, 0.2328, 0.9635], ["O", 0.6185, 0.1215, 0.4577], ["Ti", 0.1008, 0.1477, 0.9159], ["O", 0.5815, 0.3411, 0.7359], ["O", 0.2928, 0.928, 0.8172], ["O", 0.2275, 0.5118, 0.8484], ["O", 0.1485, 0.4207, 0.7083], ["O", 0.51, 0.7276, 0.5567], ["O", 0.9032, 0.4073, 0.6209], ["Ti", 0.1967, 0.8289, 0.6236], ["Ti", 0.2313, 0.3224, 0.8271], ["Ti", 0.1285, 0.5784, 0.7997], ["O", 0.3176, 0.5789, 0.5313], ["O", 0.5008, 0.1614, 0.9642], ["Sc", 0.9947, 0.8218, 0.842], ["O", 0.408, 0.0439, 0.88], ["O", 0.751, 0.0618, 0.752], ["Ti", 0.9382, 0.2469, 0.6056], ["O", 0.639, 0.1303, 0.6863], ["O", 0.7117, 0.7032, 0.4854], ["O", 0.3093, 0.9006, 0.5682], ["O", 0.2085, 0.0276, 0.941], ["O", 0.1765, 0.7355, 0.6712], ["Sc", 0.8433, 0.4588, 0.6769], ["O", 0.8725, 0.84, 0.9824], ["O", 0.4796, 0.5912, 0.8939], ["O", 0.7727, 0.4729, 0.5545], ["O", 0.0901, 0.9892, 0.4833], ["O", 0.7443, 0.6296, 0.8762], ["O", 0.8917, 0.7439, 0.7269], ["O", 0.0042, 0.5785, 0.5663], ["Sc", 0.2583, 0.9379, 0.8844], ["O", 0.2304, 0.1941, 0.4828], ["O", 0.9719, 0.5717, 0.7928], ["O", 0.8908, 0.3699, 0.9853], ["Sc", 0.5802, 0.9898, 0.732], ["Ti", 0.0615, 0.2906, 0.741], ["O", 0.7493, 0.6956, 0.5767], ["Sc", 0.18, 0.531, 0.5743], ["O", 0.9636, 0.9488, 0.7002], ["Sc", 0.4842, 0.2418, 0.681], ["O", 0.885, 0.8737, 0.4599], ["O", 0.7303, 0.0056, 0.9468], ["Sc", 0.6735, 0.1021, 0.6228], ["O", 0.868, 0.0964, 0.6309], ["Sc", 0.5569, 0.5, 0.6936], ["Sc", 0.6331, 0.5024, 0.903], ["O", 0.5808, 0.8358, 0.8715], ["Sc", 0.8952, 0.3839, 0.5142], ["O", 0.5533, 0.9733, 0.6065], ["Sc", 0.0754, 0.8066, 0.7209], ["O", 0.8323, 0.0103, 0.8281], ["O", 0.0262, 0.8906, 0.7806], ["O", 0.3888, 0.8755, 0.9787], ["O", 0.5433, 0.2325, 0.6168], ["O", 0.5761, 0.0049, 0.7959], ["Sc", 0.4075, 0.4304, 0.5241], ["O", 0.6948, 0.119, 0.8766], ["O", 0.0971, 0.9783, 0.859], ["Ti", 0.3475, 0.7423, 0.5439], ["O", 0.402, 0.4075, 0.6794], ["Ti", 0.2775, 0.0594, 0.7002], ["Ti", 0.2866, 0.7981, 0.7818], ["Sc", 0.4691, 0.7614, 0.9132], ["O", 0.3823, 0.373, 0.4583], ["O", 0.4237, 0.9985, 0.4818], ["Sc", 0.8563, 0.915, 0.7611], ["O", 0.6758, 0.4101, 0.6531], ["O", 0.538, 0.5136, 0.4843], ["O", 0.2638, 0.3602, 0.5595], ["O", 0.0025, 0.6703, 0.8798], ["Ti", 0.168, 0.2509, 0.5339], ["Sc", 0.2586, 0.9957, 0.5071], ["O", 0.2652, 0.1708, 0.8053], ["O", 0.0357, 0.6974, 0.9587], ["Sc", 0.4133, 0.5428, 0.8383]]}, "structure_after_r2scan": {"lattice_angstrom": [[11.106, 0.0, 0.0], [0.0, 11.106, 0.0], [0.0, 0.0, 31.68]], "sites_fractional": [["Si", 0.9952, 0.9616, 0.4431], ["Ge", 0.2708, 0.266, 0.4325], ["Si", 0.0604, 0.4889, 0.4575], ["Ge", 0.234, 0.7281, 0.4399], ["Si", 0.5137, 0.029, 0.4416], ["Ge", 0.7331, 0.2254, 0.4374], ["Si", 0.4846, 0.4724, 0.4375], ["Ge", 0.7733, 0.7699, 0.4392], ["Si", 0.1202, 0.3823, 0.3957], ["Ge", 0.3855, 0.1227, 0.3913], ["Si", 0.1193, 0.8631, 0.3943], ["Ge", 0.3855, 0.6238, 0.3968], ["Si", 0.6227, 0.3681, 0.3943], ["Ge", 0.8898, 0.1152, 0.3997], ["Si", 0.6214, 0.8806, 0.3989], ["Ge", 0.8809, 0.6226, 0.3959], ["Si", 0.0015, 0.2486, 0.353], ["Ge", 0.2444, 0.9965, 0.3516], ["Si", 0.0003, 0.744, 0.3496], ["Ge", 0.2492, 0.5033, 0.3514], ["Si", 0.5034, 0.251, 0.3485], ["Ge", 0.7496, 0.0014, 0.3528], ["Si", 0.5067, 0.7534, 0.3526], ["Ge", 0.7472, 0.5008, 0.352], ["Si", 0.1223, 0.125, 0.3068], ["Ge", 0.3778, 0.375, 0.3068], ["Si", 0.1223, 0.625, 0.3068], ["Ge", 0.3778, 0.875, 0.3068], ["Si", 0.6223, 0.125, 0.3068], ["Ge", 0.8778, 0.375, 0.3068], ["Si", 0.6223, 0.625, 0.3068], ["Ge", 0.8778, 0.875, 0.3068], ["Si", 0.0027, 0.0, 0.2629], ["Ge", 0.2472, 0.25, 0.2629], ["Si", 0.0027, 0.5, 0.2629], ["Ge", 0.2472, 0.75, 0.2629], ["Si", 0.5027, 0.0, 0.2629], ["Ge", 0.7472, 0.25, 0.2629], ["Si", 0.5027, 0.5, 0.2629], ["Ge", 0.7472, 0.75, 0.2629], ["Si", 0.1223, 0.375, 0.2191], ["Ge", 0.3778, 0.125, 0.2191], ["Si", 0.1223, 0.875, 0.2191], ["Ge", 0.3778, 0.625, 0.2191], ["Si", 0.6223, 0.375, 0.2191], ["Ge", 0.8778, 0.125, 0.2191], ["Si", 0.6223, 0.875, 0.2191], ["Ge", 0.8778, 0.625, 0.2191], ["Si", 0.0027, 0.25, 0.1753], ["Ge", 0.2472, 0.0, 0.1753], ["Si", 0.0027, 0.75, 0.1753], ["Ge", 0.2472, 0.5, 0.1753], ["Si", 0.5027, 0.25, 0.1753], ["Ge", 0.7472, 0.0, 0.1753], ["Si", 0.5027, 0.75, 0.1753], ["Ge", 0.7472, 0.5, 0.1753], ["Si", 0.1223, 0.125, 0.1315], ["Ge", 0.3778, 0.375, 0.1315], ["Si", 0.1223, 0.625, 0.1315], ["Ge", 0.3778, 0.875, 0.1315], ["Si", 0.6223, 0.125, 0.1315], ["Ge", 0.8778, 0.375, 0.1315], ["Si", 0.6223, 0.625, 0.1315], ["Ge", 0.8778, 0.875, 0.1315], ["Si", 0.0055, 0.0014, 0.0865], ["Ge", 0.2497, 0.2426, 0.0873], ["Si", 0.0056, 0.5014, 0.0893], ["Ge", 0.2452, 0.7494, 0.0864], ["Si", 0.4966, 0.0068, 0.0879], ["Ge", 0.7442, 0.2465, 0.0838], ["Si", 0.5043, 0.4997, 0.085], ["Ge", 0.7464, 0.7482, 0.0882], ["Si", 0.1277, 0.3786, 0.0469], ["Ge", 0.3993, 0.148, 0.0399], ["Si", 0.1267, 0.8808, 0.0405], ["Ge", 0.3785, 0.6286, 0.0421], ["Si", 0.6168, 0.3713, 0.0366], ["Ge", 0.8854, 0.1243, 0.0401], ["Si", 0.6203, 0.8806, 0.0471], ["Ge", 0.8856, 0.6277, 0.0464], ["Si", 0.9894, 0.2832, 0.0032], ["Ge", 0.2757, 0.9943, 0.9961], ["Si", 0.9858, 0.7667, 0.0023], ["Ge", 0.2666, 0.4808, 0.9988], ["Si", 0.5011, 0.3044, 0.9765], ["Ge", 0.7699, 0.9686, 0.0008], ["Si", 0.4845, 0.7808, 0.0039], ["Ge", 0.7784, 0.4853, 0.0017], ["O", 0.3216, 0.1717, 0.6517], ["Ti", 0.5111, 0.7283, 0.7573], ["Ti", 0.9035, 0.9533, 0.6472], ["O", 0.7402, 0.2433, 0.5856], ["O", 0.1749, 0.6624, 0.7499], ["Ti", 0.5427, 0.3463, 0.8017], ["Sc", 0.1127, 0.0456, 0.7986], ["Sc", 0.2422, 0.5625, 0.6934], ["O", 0.1429, 0.7413, 0.8215], ["O", 0.0058, 0.1735, 0.7741], ["O", 0.4223, 0.8624, 0.7502], ["O", 0.7573, 0.8719, 0.6461], ["O", 0.2136, 0.5311, 0.95], ["O", 0.9879, 0.2591, 0.5513], ["O", 0.3714, 0.3698, 0.9805], ["Ti", 0.6888, 0.1085, 0.8167], ["O", 0.8857, 0.3317, 0.7177], ["Sc", 0.8009, 0.6412, 0.7724], ["Ti", 0.8019, 0.0199, 0.8983], ["O", 0.825, 0.8519, 0.888], ["O", 0.159, 0.19, 0.7103], ["O", 0.8195, 0.7917, 0.8082], ["Sc", 0.3587, 0.0496, 0.6011], ["O", 0.5776, 0.4594, 0.8391], ["Ti", 0.6313, 0.3612, 0.5973], ["Sc", 0.6388, 0.6134, 0.5277], ["O", 0.3735, 0.3908, 0.8068], ["O", 0.2681, 0.953, 0.649], ["O", 0.2045, 0.4986, 0.6346], ["Sc", 0.8605, 0.6966, 0.9242], ["O", 0.2287, 0.7153, 0.5889], ["O", 0.2787, 0.8014, 0.4896], ["Sc", 0.3989, 0.0732, 0.817], ["O", 0.387, 0.6929, 0.8014], ["O", 0.0645, 0.2439, 0.6309], ["Ti", 0.6892, 0.7669, 0.8488], ["O", 0.5968, 0.6923, 0.6547], ["O", 0.783, 0.2864, 0.4851], ["O", 0.4343, 0.6218, 0.7216], ["O", 0.0884, 0.3974, 0.4976], ["O", 0.7558, 0.5505, 0.95], ["Sc", 0.2056, 0.3239, 0.6575], ["Sc", 0.6089, 0.8023, 0.6033], ["Ti", 0.8535, 0.5811, 0.5903], ["O", 0.6488, 0.827, 0.7293], ["O", 0.5102, 0.2149, 0.8342], ["O", 0.9336, 0.1046, 0.9117], ["O", 0.2736, 0.775, 0.9021], ["O", 0.5545, 0.7212, 0.9641], ["O", 0.6261, 0.6817, 0.7989], ["O", 0.1989, 0.9376, 0.7363], ["Sc", 0.1507, 0.6392, 0.9091], ["O", 0.5287, 0.4482, 0.5646], ["O", 0.1382, 0.6121, 0.4606], ["O", 0.7061, 0.2651, 0.7951], ["O", 0.1115, 0.3894, 0.7885], ["O", 0.8476, 0.6299, 0.6501], ["O", 0.2372, 0.126, 0.5577], ["O", 0.4063, 0.0988, 0.7243], ["Sc", 0.5201, 0.1685, 0.9019], ["O", 0.714, 0.5712, 0.7186], ["Ti", 0.7343, 0.7273, 0.6832], ["O", 0.1523, 0.2522, 0.8764], ["O", 0.0259, 0.888, 0.616], ["Sc", 0.7297, 0.2389, 0.7326], ["O", 0.5597, 0.3511, 0.9295], ["O", 0.9173, 0.507, 0.4651], ["O", 0.0731, 0.2385, 0.9636], ["O", 0.6191, 0.1215, 0.4562], ["Ti", 0.0912, 0.1499, 0.9172], ["O", 0.5684, 0.3474, 0.7365], ["O", 0.2764, 0.9365, 0.8174], ["O", 0.2122, 0.5184, 0.849], ["O", 0.1346, 0.4231, 0.7073], ["O", 0.5027, 0.7338, 0.5553], ["O", 0.8895, 0.4124, 0.6207], ["Ti", 0.1749, 0.8278, 0.6266], ["Ti", 0.216, 0.3286, 0.8275], ["Ti", 0.1126, 0.5839, 0.8009], ["O", 0.3083, 0.5863, 0.5324], ["O", 0.4927, 0.1633, 0.9621], ["Sc", 0.9792, 0.8272, 0.8426], ["O", 0.392, 0.052, 0.8795], ["O", 0.7355, 0.0673, 0.7519], ["Ti", 0.9257, 0.2527, 0.6051], ["O", 0.6251, 0.1373, 0.6866], ["O", 0.7097, 0.7078, 0.4847], ["O", 0.3118, 0.9114, 0.5623], ["O", 0.1998, 0.0308, 0.9417], ["O", 0.1537, 0.7351, 0.6726], ["Sc", 0.8289, 0.4665, 0.6767], ["O", 0.8677, 0.8422, 0.9825], ["O", 0.465, 0.597, 0.8951], ["O", 0.7636, 0.4808, 0.5536], ["O", 0.0876, 0.9973, 0.4805], ["O", 0.7303, 0.6368, 0.8775], ["O", 0.8769, 0.7488, 0.7278], ["O", 0.9957, 0.5803, 0.566], ["Sc", 0.2451, 0.9423, 0.8846], ["O", 0.231, 0.1998, 0.4828], ["O", 0.9555, 0.5775, 0.7934], ["O", 0.8862, 0.3721, 0.9851], ["Sc", 0.5654, 0.9928, 0.7328], ["Ti", 0.0473, 0.2956, 0.7408], ["O", 0.7397, 0.7018, 0.5763], ["Sc", 0.1728, 0.5404, 0.5752], ["O", 0.95, 0.9524, 0.7006], ["Sc", 0.4683, 0.2417, 0.6818], ["O", 0.8825, 0.8787, 0.4587], ["O", 0.7248, 0.0083, 0.9486], ["Sc", 0.6607, 0.108, 0.6234], ["O", 0.8554, 0.103, 0.6309], ["Sc", 0.542, 0.5, 0.6954], ["Sc", 0.6192, 0.5101, 0.9055], ["O", 0.5642, 0.8396, 0.8724], ["Sc", 0.8886, 0.3922, 0.5132], ["O", 0.5395, 0.9804, 0.6074], ["Sc", 0.0579, 0.8084, 0.7238], ["O", 0.8193, 0.0175, 0.8277], ["O", 0.0101, 0.9003, 0.7813], ["O", 0.3863, 0.8732, 0.9784], ["O", 0.53, 0.239, 0.6175], ["O", 0.5618, 0.0119, 0.7965], ["Sc", 0.3962, 0.4382, 0.5232], ["O", 0.6797, 0.12, 0.8773], ["O", 0.0824, 0.9833, 0.8603], ["Ti", 0.3408, 0.7525, 0.5424], ["O", 0.387, 0.407, 0.6807], ["Ti", 0.26, 0.0619, 0.6998], ["Ti", 0.2706, 0.8036, 0.7819], ["Sc", 0.4544, 0.7666, 0.9154], ["O", 0.3768, 0.3789, 0.4568], ["O", 0.4217, 0.0027, 0.4797], ["Sc", 0.8405, 0.922, 0.7618], ["O", 0.661, 0.42, 0.6526], ["O", 0.529, 0.5203, 0.4836], ["O", 0.2509, 0.3683, 0.5584], ["O", 0.9889, 0.6782, 0.8806], ["Ti", 0.1571, 0.2566, 0.5329], ["Sc", 0.2562, 0.0033, 0.5048], ["O", 0.2513, 0.178, 0.8041], ["O", 0.0277, 0.7001, 0.9589], ["Sc", 0.3965, 0.5489, 0.8401]]}, "definitions": "The barrier for holes is the channel's valence edge less the insulator's, and that for electrons is the insulator's conduction edge less the channel's. By our own rule, the glass's valence edge passes over one filled level for every 20 anions, which in oxides usually puts it 0.2 to 0.7 eV under the highest, and with nitrogen can put it further. Its conduction edge passes over up to as many empty levels that are spread over fewer than ten atoms.", "run_times": ["r²SCAN and HSE06 on the channel's crystal in our DFT code (8 atoms): 40 s on 16 vCPUs (AMD EPYC).", "melt, quench and vibrations of the glass with PET-MAD, 6 runs (108 atoms): 1,281 to 2,616 s each on 4 vCPUs (AMD EPYC, Intel Xeon).", "r²SCAN relaxation of the glass in our DFT code, 6 runs (108 atoms): 129 to 663 s each on 16 vCPUs (AMD EPYC, Intel Xeon).", "levels of the glass in our DFT code, once with HSE06 and twice with dielectric-dependent PBE0, 6 runs (108 atoms): 391 to 522 s each on 16 vCPUs (AMD EPYC, Intel Xeon).", "melt and quench of the insulator on the channel with PET-MAD, 10 runs (231 atoms): 591 to 1,131 s each on 16 vCPUs (AMD EPYC, Intel Xeon).", "r²SCAN relaxation of the stack in our DFT code, 10 runs (231 atoms): 208 to 783 s each on 16 vCPUs (AMD EPYC, Intel Xeon)."]}